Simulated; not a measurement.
{"formula": "Na3CdSbSe4", "space_group": "P2_1/c", "property": "Mössbauer parameters", "of": {"nucleus": "121Sb"}, "method": {"name": "r²SCAN+rVV10", "program": "dft", "known_error": "In our tests its isomer shifts missed 16 measured ones by 0.5 mm/s on average, and its quadrupole couplings missed 83 measured ones of various elements, three of them Sb's, by 10% in the median."}, "notes": ["The parameters are for atoms at rest. Velocities are for the γ ray of 37.13 keV. The coupling is eQVzz, for the ground level's tabulated quadrupole moment Q of −543 mb (Stone, IAEA, INDC(NDS)-0833, 2021).", "The isomer shift is against InSb, from the density at the nucleus by a straight line that is fitted to the measured shifts of 16 sites. In our tests that line put InSb itself at +0.47 mm/s, and not at zero. How well it ranks similar crystals hasn't been tested.", "Spin–orbit coupling is left out, which can move the gradients at and beside Sb. In our tests it moved some heavy elements' by next to nothing, and Bi's in Bi₂Se₃ by over half.", "The remaining notes are on the crystal's structure and ground state.", "The gap in r²SCAN+rVV10 is typically 20 to 30% too narrow, by our tests."], "values": {"sites": {"Sb": {"isomer_shift_mm_per_s": -3.91, "quadrupole_coupling_mm_per_s": 10.52, "Vzz_1e21_V_per_m2": -24.0, "asymmetry": 0.09, "Vzz_axis": "at 43° to its shortest bond (to Se)"}}}, "structure": {"cell": {"a": 7.293, "b": 15.947, "c": 8.28, "beta": 106.6}, "sites": [["Na", "4e", 0.1334, 0.155, 0.2788], ["Na", "4e", 0.2561, 0.564, 0.0638], ["Na", "4e", 0.2703, 0.5635, 0.5702], ["Cd", "4e", 0.3547, 0.7459, 0.8421], ["Sb", "4e", 0.2154, 0.148, 0.8024], ["Se", "4e", 0.0162, 0.0161, 0.757], ["Se", "4e", 0.1198, 0.7473, 0.0332], ["Se", "4e", 0.4277, 0.1087, 0.6055], ["Se", "4e", 0.4338, 0.1138, 0.1061]], "relaxed_in": "r²SCAN+rVV10", "starting_structure": "a measured one from the Crystallography Open Database"}, "ground_state": {"method": "r²SCAN+rVV10", "program": "dft", "energy_above_hull_meV_per_atom": 0, "magnetic_order": "none"}, "notes_on_the_results": {"notes": ["By Löwdin's projections, Sb's valence shell holds 1.78 s and 2.63 p electrons, of which the p orbital along the axis of Vzz holds 1.05 electrons, and the two across it 0.79 each on average. These counts move charge from anions to cations, so they compare only between sites with like neighbours, and to about 0.03 electron. In our tests such counts followed large changes of a gradient, but not always those of about 10%. In a few test crystals an s electron was worth about −19 mm/s of shift, and a p electron +1."]}, "run_times": {"this_property": ["r²SCAN+rVV10 single point with electric field gradients (36 atoms, 48 k-points): 29 s on 16 vCPUs (AMD EPYC).", "r²SCAN+rVV10 single point (36 atoms, 48 k-points): 48 s on 16 vCPUs (AMD EPYC).", "Together these used 21 vCPU-minutes."]}}